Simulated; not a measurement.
{"formula": "Cs2Rb3PuO6", "space_group": "C2/m", "property": "band gap", "method": {"name": "HSE06, without phonons or spin–orbit coupling", "program": "dft", "known_error": "We have no test on such magnets, and in our tests on four magnetic dioxides of actinides HSE06 missed the measured gap by 0.3 eV on average."}, "notes": ["The least direct gap is taken within one spin.", "Spin–orbit coupling, which is left out, splits a partly filled f shell, and may change this gap markedly.", "Coordinates of k are in the reciprocal axes of the conventional cell.", "The remaining notes are on the crystal's structure and ground state.", "A partly filled 5f shell has several states in r²SCAN, and a calculation can end in one that is up to 0.1 eV per atom above the lowest, with another gap and another ranking of the magnetic orders.", "r²SCAN puts the filled 5f levels of plutonium too high and the empty ones too low, so the real gap may be much wider than r²SCAN's, as it was by 1.5 to 2 eV in our tests of three dioxides.", "r²SCAN can choose the wrong magnetic order, or give one to a crystal that really has none."], "caution": "The crystal's structure or ground state is in some doubt; see the notes after the results.", "structure": {"cell": {"a": 7.072, "b": 12.177, "c": 6.597, "beta": 111.65}, "sites": [["Cs", "4g", 0, 0.1674, 0], ["Rb", "2c", 0, 0, 0.5], ["Rb", "4h", 0, 0.34, 0.5], ["Pu", "2b", 0, 0.5, 0], ["O", "4i", 0.3299, 0, 0.187], ["O", "8j", 0.1809, 0.383, 0.1951]], "relaxed_in": "r²SCAN", "starting_structure": "a calculated one from the Alexandria database"}, "values": {"band_gap_eV": 3.39, "gap_type": "indirect, but nearly direct", "valence_top_at": "zone-boundary point k = (0.5, 0.5, −0.5)", "conduction_bottom_at": "zone-boundary point k = (0, 1, 0)", "least_direct_gap_eV": 3.42, "least_direct_gap_at": "zone-boundary point k = (0, 1, 0)", "band_gap_with_spin_orbit_eV": null}, "ground_state": {"method": "r²SCAN", "program": "dft", "energy_above_hull_meV_per_atom": 13, "band_gap_eV": 2.3, "band_gap_with_spin_orbit_eV": 1.77, "magnetic_order": "ferromagnetic", "kind_of_order_is_decided_in_this_method": false}, "notes_on_the_results": {"notes": ["Both edges belong to the majority spin.", "HSE06 with spin–orbit coupling isn't set up here for magnets. The change that the coupling makes in r²SCAN would leave a gap of 2.86 eV, but what it does to this partly filled shell there needn't hold in HSE06.", "The remaining notes are on the crystal's structure and ground state.", "The ground state's moments on plutonium are the spins alone, without the orbital moments that spin–orbit coupling brings. The real moments on plutonium, and their order, may be quite different, or they may vanish.", "The magnetic order is undecided, since the lowest states are too close to rank with confidence."]}, "run_times": {"this_property": ["HSE06 single point with band energies, 2 runs (12 atoms, 30 k-points, bands at 7 k-points, spin-polarised): 4.6 to 5.5 min each on 16 vCPUs (Intel Xeon).", "PBEsol+U single point, 2 runs (12 atoms, 12 k-points, spin-polarised): 15 to 19 s each on 4 vCPUs (Intel Xeon).", "PBEsol+U search for the lowest filling of the orbitals (12 atoms, 12 k-points, spin-polarised, light settings): 87 s on 4 vCPUs (Intel Xeon).", "Together these used 2.8 vCPU-hours."]}}